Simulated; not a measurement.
{"formula": "YGaSn", "space_group": "I4_1md", "property": "electric field gradients and quadrupole couplings", "method": {"name": "r²SCAN", "program": "dft", "known_error": "In our tests on 74 crystals, 83 quadrupole couplings of various elements lay typically 10% from the measured ones, and within 25% four times in five, though small ones can be far off."}, "notes": ["The gradients are for atoms at rest. Vzz is the tensor's principal value of largest size. A coupling is the size of eQVzz/h, for the isotope's tabulated quadrupole moment Q (Stone, IAEA, INDC(NDS)-0833, 2021).", "Spin–orbit coupling is left out, which can move the gradients at and beside Sn. In our tests it moved some heavy elements' by next to nothing, and Bi's in Bi₂Se₃ by over half."], "caution": "Some of these results are doubtful; see the notes after them.", "structure": {"cell": {"a": 4.232, "c": 16.224}, "sites": [["Y", "4a", 0, 0, 0], ["Ga", "4a", 0, 0, 0.4251], ["Sn", "4a", 0, 0, 0.5849]], "relaxed_in": "r²SCAN", "starting_structure": "a guess, made by putting other elements into a structure that a learned potential had relaxed, and scaling its cell"}, "values": {"sites": {"Y": {"Vzz_1e21_V_per_m2": 3.71, "asymmetry": 0.31}, "Ga": {"Vzz_1e21_V_per_m2": 3.08, "asymmetry": 0.32, "Vzz_axis": "along c (towards a neighbouring Sn)", "isotope": "69Ga", "quadrupole_coupling_size_MHz": 12.8, "highest_NQR_line_MHz": 6.48}, "Sn": {"Vzz_1e21_V_per_m2": 7.71, "asymmetry": 0.86}}}, "ground_state": {"method": "r²SCAN", "program": "dft", "energy_above_hull_meV_per_atom": 190, "magnetic_order": "none"}, "notes_on_the_results": {"notes": ["By Löwdin's projections, Ga's p orbital along the axis of Vzz holds 0.73 electrons, and the two across it 0.86 each on average. These counts move charge from anions to cations, so they compare only between sites with like neighbours, and to about 0.03 electron. In our tests an imbalance of under 0.2 electron followed the gradient poorly.", "At Y and Sn, a coarser mesh of k-points may change the gradient by up to a quarter, or by 0.04 × 10²¹ V/m² where it is small.", "Where the asymmetry is near 1, Vzz's sign and axis say little."]}, "run_times": {"this_property": ["r²SCAN single point with electric field gradients (6 atoms, 3,087 k-points): 13 s on 16 vCPUs (AMD EPYC).", "r²SCAN single point with electric field gradients (6 atoms, 1,600 k-points): 33 s on 4 vCPUs (AMD EPYC).", "r²SCAN single point (6 atoms, 576 k-points): 18 s on 4 vCPUs (AMD EPYC).", "Together these used 6.9 vCPU-minutes."]}}